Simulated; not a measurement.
{"formula": "PbCH5SBr3", "space_group": "Pm", "property": "Bader charges", "method": {"name": "r²SCAN, with Bader's analysis of the density", "program": "our DFT code", "known_error": "In our tests on over 100 crystals, our DFT code's and VASP's mean charges of an element differed by 0.01 e in the median, and by about 0.3 e at most, in perchlorates, where our DFT code's match a calculation with all the electrons."}, "notes": ["A Bader charge is not an oxidation state: in a salt it's usually smaller, and in an alloy it also counts how the atoms share the space.", "Our own script averages the atoms' charges, and gives any maximum of the density on a bond between two like atoms of a non-metal or metalloid to those atoms.", "The values leave out spin–orbit coupling.", "The remaining notes are on the crystal's structure and ground state.", "Without spin–orbit coupling, the gap in r²SCAN of a halide of Tl or Pb is typically about 10% too narrow.", "With spin–orbit coupling a gap in r²SCAN is usually too narrow, so it needn't be nearer the real one than the gap without."], "structure": {"cell": {"a": 6.012, "b": 6.004, "c": 6.063, "beta": 94.56}, "sites": [["Pb", "1a", 0, 0, 0], ["C", "1b", 0.4207, 0.5, 0.5897], ["H", "1b", 0.5227, 0.5, 0.7458], ["H", "2c", 0.3172, 0.3515, 0.5717], ["H", "2c", 0.7375, 0.3321, 0.4278], ["S", "1b", 0.5941, 0.5, 0.359], ["Br", "1a", 0.4841, 0, 0.023], ["Br", "1a", 0.9628, 0, 0.5051], ["Br", "1b", 0.9922, 0.5, 0.003]], "relaxed_in": "r²SCAN", "starting_structure": "a calculated one from the Alexandria database"}, "values": {"mean_charges_e": {"Pb": 1.21, "C": -0.16, "H": 0.12, "S": 0.31, "Br": -0.65}, "mean_basin_volumes_Å3": {"Pb": 25.3, "C": 11.8, "H": 6.4, "S": 22.2, "Br": 41.2}}, "ground_state": {"method": "r²SCAN", "program": "our DFT code", "energy_above_hull_meV_per_atom": 4, "magnetic_order": "none"}, "run_times": {"this_property": ["Our DFT code, r²SCAN single point with Bader charges (11 atoms, 168 k-points): 26 s on 4 vCPUs (Intel Xeon)."]}}